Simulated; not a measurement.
{"material": "amorphous SiO₂/largely crystalline HfO₂ with an oxide layer of 75% Y and 25% Ta", "family": "dipole layers between amorphous silica and largely crystalline hafnia", "design": {"dopant": "Y", "codopant": "Ta", "share": 25}, "added_cations_1e14_per_cm2": {"Ta": 1.81, "Y": 5.44}, "method": "Learned potentials made this structure. NEP89 quenched the two films, and PET-MAD relaxed them, and then, with every mass set to 25 u, melted the middle of the stack at 5000 K, held it at 3200 K for 4.5 ps, cooled it to 1400 K in 9 ps and then to 100 K, and relaxed it. r²SCAN at 500 eV (PAW, Γ point, dipole correction) then relaxed it for up to 12 steps, towards 0.12 eV/Å. Atoms tagged 0 stayed where the potentials put them, and those tagged 2 moved as one body. The undoped stacks' and crystalline oxides' values were calculated beforehand in the DFT code, with the same PAW files. A threshold shift is the vacuum step of a blank, which is the same stack with a layer of HfO₂, less this stack's.", "check_against_measurements": "This method missed its check: for six elements, differences between mean shifts were 0.32 V off, where 0.25 was allowed and predicting no change gives 0.44. That supports a large change's direction, and not its size. The other quantities are unchecked. Measured with Y alone, in other stacks: −0.14 V for 0.1 nm of its oxide, and −0.22 V for 0.7 nm (Zheng et al., IEEE Transactions on Electron Devices, 2022).", "limits": "There is no silicon channel, gate metal or fixed charge, and the layer was put at the interface by hand. The potentials have no explicit long-range electrostatics. PET-MAD's energies favour large dipoles more than r²SCAN's do, so it probably exaggerates differences between layers. The slab's free faces can set its gap. The melt's height is fixed by an assumed volume for each oxide, which the added thickness mostly repeats.", "note": "This is one small glass. Its step scatters from glass to glass by 0.6 to 1.2 V, depending on the layer, so only the mean of many is a prediction. A state's shares are as the DFT code divides it among the atoms, and another division would give other shares.", "zero_of_the_shifts": "The blank only adds HfO₂ to HfO₂, which should shift nothing, yet its vacuum step lies 0.26 ± 0.05 V from that of the stack with no layer, for an unknown cause. So the zero of these shifts is unsure by about that much, and those from the blank were mostly more negative than the measured ones. This layer's mean shift is negative from the blank and positive from the stack with no layer, so the calculation doesn't show which way it moves a threshold.", "threshold_shift_of_all_cells_V": {"mean": -0.205, "standard_error": 0.072, "cells": 128, "mean_from_the_stack_with_no_layer": 0.06}, "r2SCAN": {"vacuum_step_hafnia_less_silica_eV": -3.422, "slab_gap_eV": 0.632, "highest_filled_state_shares": {"O": 0.93, "Si": 0.07, "Hf": 0.0, "Y": 0.0, "Ta": 0.0}, "lowest_empty_state_shares": {"O": 0.4, "Si": 0.0, "Hf": 0.6, "Y": 0.0, "Ta": 0.0}, "threshold_shift_V": 2.083, "largest_force_left_eV_per_angstrom": 0.341, "dopants": {"Ta": {"effective_coordination_number": 5.47, "oxygen_bond_angstrom": 1.974, "share_of_its_oxygens_on_Si": 0.2, "share_of_its_oxygens_on_Hf": 0.5}, "Y": {"effective_coordination_number": 5.47, "oxygen_bond_angstrom": 2.279, "share_of_its_oxygens_on_Si": 0.46, "share_of_its_oxygens_on_Hf": 0.42}}, "Si_O_Si_bridges": 43, "oxygens_on_one_Si": 10, "O_O_bonds": 0}, "structure_from_the_learned_potentials": {"cell_angstrom": [10.5, 10.5, 30.0], "elements": "O Si O O O O Si O O O Si O O O Si O O Si O Si O Si O O O Si O Si Si O Si Si O O O O Si O O O O O Si O O O O O Si Si Si Si O O O O O O O O Si O O Si Si Si O O Si O Si O Hf O O O Hf Hf Hf O O O Hf Hf O O O Hf Hf O O Hf O O O O Hf O O Hf Hf Hf O O O O O O Hf O Hf O O O O O Hf O Hf Hf O Hf O Hf O O O O O O Hf O Hf O O O O O Hf Hf O O O O Y O Y Ta Y O O O Y Ta O O O O O O Y O Y O O O", "tags": "1010111101100101101110101000101111011100001000010010101001000001011011002222222111221221121211111221122211222111212121212121212122112212121112111111111111111111111111", "positions_angstrom": [[0.666, 2.813, 17.086], [9.276, 6.598, 9.09], [0.965, 10.043, 9.838], [2.996, 5.014, 5.373], [8.714, 9.974, 10.466], [8.02, 7.989, 12.755], [9.38, 4.02, 12.788], [0.153, 0.161, 12.227], [1.563, 6.036, 7.104], [8.672, 6.421, 10.579], [10.159, 0.106, 10.644], [9.256, 2.443, 7.658], [2.486, 1.594, 9.098], [7.103, 9.917, 14.385], [8.118, 1.306, 7.547], [7.056, 1.173, 11.661], [4.09, 5.334, 12.59], [5.619, 5.34, 8.644], [1.404, 2.489, 11.621], [2.499, 0.174, 9.951], [8.046, 3.154, 13.12], [3.418, 9.474, 7.627], [1.666, 0.953, 14.047], [8.483, 7.932, 8.572], [5.848, 2.066, 14.048], [4.455, 5.193, 6.076], [5.246, 6.572, 5.714], [1.819, 4.564, 6.441], [5.604, 3.064, 15.375], [4.248, 5.209, 7.734], [1.572, 1.056, 12.463], [0.345, 2.928, 10.436], [1.54, 0.741, 18.94], [9.882, 3.962, 11.264], [0.328, 7.123, 9.037], [6.671, 5.838, 12.23], [7.703, 8.464, 14.277], [2.552, 4.972, 14.813], [0.644, 3.569, 8.945], [4.739, 2.2, 7.79], [10.146, 8.079, 6.663], [4.772, 8.794, 7.052], [8.099, 6.544, 12.062], [6.522, 4.073, 8.125], [7.016, 1.912, 6.513], [3.622, 9.763, 9.23], [6.17, 6.789, 8.172], [7.035, 2.793, 16.145], [5.922, 2.996, 7.034], [5.887, 7.631, 6.799], [7.228, 0.245, 10.273], [8.675, 8.676, 7.146], [9.957, 1.628, 10.148], [8.685, 10.321, 7.195], [6.13, 9.637, 10.145], [0.257, 4.085, 6.338], [2.465, 3.141, 6.962], [9.165, 5.67, 12.999], [2.119, 8.528, 7.48], [7.323, 1.287, 8.961], [10.026, 3.853, 7.791], [3.101, 0.407, 6.894], [5.366, 3.873, 5.774], [5.409, 4.982, 11.704], [0.922, 7.451, 7.543], [6.66, 2.369, 12.63], [5.745, 3.417, 11.814], [9.201, 5.213, 8.191], [3.993, 5.449, 14.205], [5.175, 5.348, 10.172], [3.167, 1.871, 7.642], [7.318, 8.254, 6.309], [9.795, 2.45, 23.097], [8.44, 9.453, 24.558], [3.189, 5.949, 24.568], [8.44, 5.949, 24.559], [9.808, 5.948, 23.09], [7.138, 4.197, 24.197], [9.808, 9.451, 23.089], [9.551, 5.958, 20.925], [4.42, 2.687, 16.414], [4.138, 4.082, 18.903], [1.893, 7.699, 24.198], [7.145, 7.7, 24.189], [1.786, 9.444, 20.677], [8.381, 0.713, 22.607], [5.99, 2.452, 24.625], [0.356, 2.465, 19.089], [8.316, 7.694, 20.535], [3.132, 4.192, 22.616], [1.766, 6.01, 20.702], [1.885, 0.701, 24.205], [10.404, 3.726, 13.998], [4.296, 9.514, 20.95], [7.071, 9.318, 20.272], [6.127, 9.1, 17.196], [5.468, 9.621, 19.081], [0.738, 2.45, 24.627], [5.66, 4.197, 22.813], [5.542, 2.436, 19.298], [2.862, 4.202, 20.557], [4.556, 5.95, 23.095], [0.412, 4.197, 22.814], [6.0, 5.955, 24.617], [7.019, 6.169, 20.321], [9.495, 2.462, 20.848], [3.144, 7.702, 22.613], [5.659, 0.704, 22.813], [4.543, 2.451, 23.104], [1.739, 2.481, 20.697], [2.879, 0.726, 20.518], [4.28, 5.87, 20.926], [6.001, 9.448, 24.619], [6.988, 2.38, 20.736], [5.67, 7.701, 22.801], [9.538, 0.714, 18.915], [7.138, 0.702, 24.196], [4.256, 0.755, 19.002], [4.555, 9.451, 23.097], [0.407, 9.599, 19.144], [3.181, 2.452, 24.586], [3.01, 7.742, 20.521], [8.382, 4.191, 22.608], [8.156, 4.177, 20.438], [0.748, 5.953, 24.621], [9.19, 0.842, 15.801], [3.189, 9.453, 24.569], [4.294, 2.479, 20.95], [0.412, 0.704, 22.814], [3.13, 0.713, 22.618], [5.395, 5.754, 19.126], [4.587, 7.744, 19.156], [1.887, 4.197, 24.204], [8.432, 2.452, 24.576], [3.617, 8.792, 16.648], [0.422, 7.7, 22.804], [3.645, 6.298, 17.13], [8.395, 7.702, 22.604], [8.184, 0.72, 20.393], [0.379, 5.915, 19.195], [9.565, 9.444, 20.871], [0.748, 9.447, 24.62], [1.584, 4.26, 18.937], [0.942, 6.076, 17.04], [8.307, 6.936, 16.778], [9.391, 7.554, 18.787], [0.363, 5.873, 14.733], [1.998, 7.762, 16.819], [7.118, 0.502, 16.194], [9.155, 5.272, 15.923], [4.291, 6.99, 14.647], [6.766, 7.444, 15.178], [0.236, 10.053, 15.011], [5.05, 7.521, 16.326], [6.781, 0.851, 18.694], [1.397, 7.848, 15.046], [1.633, 7.731, 18.882], [0.763, 9.275, 17.109], [6.253, 6.403, 17.425], [9.141, 8.285, 15.113], [9.338, 3.055, 15.869], [5.238, 4.563, 14.83], [2.675, 4.04, 16.909], [9.518, 4.268, 18.949], [6.679, 4.109, 18.981], [2.75, 0.357, 11.552]]}, "structure_after_r2SCAN": {"cell_angstrom": [10.5, 10.5, 30.0], "elements": "O Si O O O O Si O O O Si O O O Si O O Si O Si O Si O O O Si O Si Si O Si Si O O O O Si O O O O O Si O O O O O Si Si Si Si O O O O O O O O Si O O Si Si Si O O Si O Si O Hf O O O Hf Hf Hf O O O Hf Hf O O O Hf Hf O O Hf O O O O Hf O O Hf Hf Hf O O O O O O Hf O Hf O O O O O Hf O Hf Hf O Hf O Hf O O O O O O Hf O Hf O O O O O Hf Hf O O O O Y O Y Ta Y O O O Y Ta O O O O O O Y O Y O O O", "tags": "1010111101100101101110101000101111011100001000010010101001000001011011002222222111221221121211111221122211222111212121212121212122112212121112111111111111111111111111", "positions_angstrom": [[1.319, 3.427, 16.973], [9.276, 6.598, 9.09], [0.991, 10.13, 9.943], [2.996, 5.014, 5.373], [8.796, 10.103, 10.519], [8.279, 8.26, 12.537], [9.668, 4.352, 12.792], [0.321, 0.362, 12.318], [1.563, 6.036, 7.104], [8.646, 6.391, 10.544], [10.215, 0.254, 10.744], [9.256, 2.443, 7.658], [2.486, 1.594, 9.098], [8.302, 10.408, 14.209], [8.118, 1.306, 7.547], [7.334, 1.435, 11.719], [4.254, 5.561, 12.568], [5.619, 5.34, 8.644], [1.593, 2.653, 11.562], [2.548, 0.202, 9.961], [8.388, 3.42, 13.14], [3.418, 9.474, 7.627], [1.938, 1.299, 13.995], [8.483, 7.932, 8.572], [6.327, 2.33, 14.248], [4.455, 5.193, 6.076], [5.246, 6.572, 5.714], [1.819, 4.564, 6.441], [6.125, 3.511, 15.458], [4.248, 5.209, 7.734], [1.786, 1.259, 12.418], [0.447, 3.064, 10.467], [2.159, 1.371, 18.736], [10.148, 4.231, 11.274], [0.328, 7.123, 9.037], [6.765, 6.11, 12.294], [8.293, 8.829, 14.034], [2.844, 5.519, 14.784], [0.644, 3.569, 8.945], [4.739, 2.2, 7.79], [10.146, 8.079, 6.663], [4.772, 8.794, 7.052], [8.204, 6.748, 12.018], [6.522, 4.073, 8.125], [7.016, 1.912, 6.513], [3.622, 9.763, 9.23], [6.17, 6.789, 8.172], [7.622, 3.433, 16.07], [5.922, 2.996, 7.034], [5.887, 7.631, 6.799], [7.262, 0.345, 10.372], [8.675, 8.676, 7.146], [9.989, 1.796, 10.333], [8.685, 10.321, 7.195], [6.119, 9.834, 10.533], [0.257, 4.085, 6.338], [2.465, 3.141, 6.962], [9.316, 5.966, 12.972], [2.119, 8.528, 7.48], [7.323, 1.287, 8.961], [10.026, 3.853, 7.791], [3.101, 0.407, 6.894], [5.366, 3.873, 5.774], [5.582, 5.166, 11.734], [0.922, 7.451, 7.543], [7.008, 2.613, 12.697], [5.964, 3.644, 12.046], [9.201, 5.213, 8.191], [4.29, 5.858, 14.14], [5.292, 5.347, 10.194], [3.167, 1.871, 7.642], [7.318, 8.254, 6.309], [10.432, 3.091, 22.871], [9.078, 10.095, 24.332], [3.827, 6.591, 24.342], [9.077, 6.591, 24.333], [10.445, 6.59, 22.864], [7.776, 4.838, 23.971], [10.445, 10.092, 22.863], [10.184, 6.606, 20.717], [5.193, 3.088, 16.719], [4.707, 4.793, 18.69], [2.53, 8.341, 23.972], [7.782, 8.342, 23.963], [2.41, 10.09, 20.476], [9.019, 1.355, 22.381], [6.628, 3.093, 24.4], [0.978, 3.092, 18.959], [8.938, 8.329, 20.32], [3.769, 4.834, 22.39], [2.393, 6.667, 20.492], [2.523, 1.343, 23.979], [10.76, 4.189, 13.961], [4.932, 10.139, 20.746], [7.696, 9.942, 20.043], [6.618, 9.694, 16.972], [6.074, 10.233, 18.862], [1.375, 3.091, 24.401], [6.298, 4.839, 22.587], [6.098, 3.06, 18.896], [3.481, 4.85, 20.35], [5.193, 6.592, 22.869], [1.049, 4.839, 22.588], [6.637, 6.596, 24.391], [7.645, 6.804, 20.124], [10.118, 3.109, 20.682], [3.782, 8.343, 22.387], [6.297, 1.345, 22.587], [5.181, 3.093, 22.878], [2.376, 3.11, 20.516], [3.511, 1.353, 20.304], [4.903, 6.516, 20.744], [6.638, 10.09, 24.393], [7.613, 2.994, 20.408], [6.308, 8.343, 22.575], [10.151, 1.383, 18.744], [7.776, 1.344, 23.97], [4.846, 1.324, 18.794], [5.192, 10.093, 22.871], [1.015, 10.252, 18.92], [3.819, 3.094, 24.36], [3.587, 8.387, 20.292], [9.02, 4.832, 22.382], [8.748, 4.783, 20.209], [1.386, 6.595, 24.395], [9.665, 1.418, 15.892], [3.826, 10.094, 24.343], [4.938, 3.126, 20.678], [1.049, 1.346, 22.588], [3.768, 1.355, 22.392], [6.008, 6.391, 18.979], [5.144, 8.366, 18.922], [2.524, 4.838, 23.978], [9.069, 3.093, 24.35], [4.089, 9.396, 16.311], [1.06, 8.342, 22.578], [4.039, 6.946, 16.904], [9.032, 8.344, 22.378], [8.762, 1.349, 20.157], [0.966, 6.569, 18.981], [10.2, 10.053, 20.647], [1.385, 10.089, 24.394], [2.156, 4.907, 18.787], [1.37, 6.725, 16.89], [8.756, 7.456, 16.635], [9.904, 8.139, 18.553], [0.681, 6.423, 14.564], [2.44, 8.378, 16.541], [7.599, 1.045, 15.944], [9.601, 5.774, 15.88], [4.812, 7.359, 14.454], [7.204, 8.107, 15.001], [0.37, 10.524, 14.767], [5.47, 8.092, 16.096], [7.37, 1.429, 18.425], [1.872, 8.36, 14.801], [2.181, 8.392, 18.691], [1.174, 9.842, 16.889], [6.682, 6.976, 17.192], [9.713, 8.38, 14.787], [9.898, 3.595, 15.913], [5.374, 4.84, 14.896], [3.213, 4.638, 16.789], [10.096, 4.863, 18.744], [7.258, 4.763, 18.77], [2.885, 0.451, 11.536]]}, "run_times": ["melt and quench of 2 cells with the learned potential PET-MAD, 64 runs (166 atoms): 3,038 to 5,411 s each on 4 vCPUs (AMD EPYC).", "r²SCAN relaxation, 128 runs (166 atoms): 117 to 782 s each on 16 vCPUs (AMD EPYC, Intel Xeon).", "HSE06 single point, 4 runs (166 atoms): 373 to 841 s each on 16 vCPUs (AMD EPYC, Intel Xeon)."]}